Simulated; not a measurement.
{"title": "Diffusion of Ni through TiN, by N vacancies", "series": ["Guests in TiN, on the N site", "Ni in conducting nitrides, on a non-metal's site"], "method": "Plane-wave PAW DFT in our DFT code, in a neutral periodic cell of the ideal crystal, of fixed size, at 0 K, with no zero-point energy or spin–orbit coupling. The learned potential PET-OMat-S 1.0 proposed starting structures, and gives none of the values. r²SCAN relaxed them with quicker settings: a 2×2×2 k-mesh, a smearing of 0.2 eV, coarser grids, larger cores for a host's late metals, and plane waves that fade out around 390 eV. r²SCAN's energies are single points at those structures, on a 6×6×6 mesh (interpolated from a coarser one) with that cutoff at 510 eV and a search for lower electronic and magnetic states, and are extrapolated from a smearing of 0.1 eV to none. PBEsol, RPBE and optB86b-vdW gave single points on the coarse mesh, with spin only where r²SCAN has moments and with those structures stretched to each one's own lattice, and take r²SCAN's correction for the mesh. HSE06 did likewise at r²SCAN's lattice, for r²SCAN's lowest form and highest saddle alone, though a hybrid on so coarse a mesh is unreliable in a conductor.", "search": "The potential found 3 forms and tried 25 paths between them. r²SCAN then made 4 relaxations, screened the saddles that could matter by single points, and made 2 climbing-image elastic bands, from bent starts. No saddle's vibrations were calculated. The search allows one vacancy, within 5.4 Å of the guest, and at most one host atom on a wrong site, so it leaves out clusters of vacancies. This is diffusion through the perfect lattice, while in a real film grain boundaries are often much faster.", "definitions": "The migration barrier is the highest saddle of the lowest path found on which the guest can travel without end, over the defect's lowest form. The pair has to travel as a whole, so the vacancy must also get round the guest, or leave it and come back. A binding energy is positive where the two attract. The activation energies are the highest saddle over the lone guest on its site, with and without the cost of making the vacancy, and hold at low temperature while few guests are paired. But where a vacancy costs less than the binding energy, most guests on these sites are paired in equilibrium, so the one with equilibrium vacancies counts from the pair, and equals the migration barrier. Clusters aren't allowed for. A guest that prefers another sort of site has to pay that difference too. A removed host atom goes to a reservoir at either of two limits. Each is where the host meets that pure element (hexagonal close-packed Ti; N₂ gas) or, if that comes first, where the other element's vacancies cost nothing. Each method has its own limits, which are named as in r²SCAN. These are outer bounds, which ignore antisites, the host's other compounds and any that the guest would form. A relaxation volume is by how much the defect would swell a free crystal, and directions are on the conventional cell's three axes.", "known_errors": "Against measurements, the main method's activation energies with equilibrium vacancies, taken at a pure element's chemical potential or midway between the two and not at these records' narrower limits, were 51% off on average (2.25 eV, and at worst 101% too high, for Mo in MoSi₂) for 10 cases in TiC, ZrC, NbC, NiAl, MoSi₂, TiSi₂, CoSi₂ and TiN, and 9 were too high. That misses our mark for the values. The other functionals erred alike. The cell's size and the search's limits explain a part. The rest, which wasn't tested, is probably that real samples are off stoichiometry, and diffuse by clusters of defects or along boundaries. So diffusion in a real film may be many decades faster. The barrier wasn't checked apart from the other terms. In tests, a final mesh 1.6 times as dense moved 9 barriers by 0.01 eV on average (0.4% of their size, and 0.03 eV at most), and 21 vacancies' formation energies by 0.03 eV on average (1.4% of their size, and 0.13 eV at most). Cells of twice the size moved 14 barriers by 0.09 eV on average (3.0% of their size, and 0.39 eV at most), and 12 vacancies' formation energies by 0.07 eV on average (2.3% of their size, and 0.29 eV at most). VASP in our DFT code's place moved 7 barriers by 0.01 eV on average (0.3% of their size, and 0.02 eV at most), and 4 vacancies' formation energies by 0.01 eV on average (0.3% of their size, and 0.02 eV at most). The search can miss a lower path or form. Of 53 routes that a test searched again, twice as hard and with other potentials, 4 ended with a saddle or a resting form over 0.1 eV lower, and 2 with one that much higher, by up to 23% of the barrier. Binding energies are less sure in proportion. The denser mesh moved 7 of them by 0.03 eV on average (9% of their size, and 0.06 eV at most), and the larger cells moved 10 by 0.04 eV (10%, and 0.14 eV at most).", "host": {"name": "TiN", "structure": "rock salt", "space_group": "Fm-3m (225)", "r²SCAN lattice constants, Å": [4.232, 4.232, 4.232], "r²SCAN bulk modulus, GPa": 296, "supercell": "128 sites, at least 11.97 Å from their images", "formation energy, eV per atom": {"r²SCAN": -1.95, "PBEsol": -1.93, "RPBE": -1.52, "optB86b-vdW": -1.94}, "r²SCAN mean Bader charges, e": {"Ti": 1.83, "N": -1.83}, "r²SCAN chemical potentials, in eV from the pure elements'": {"Ti-rich (where N vacancies cost nothing)": {"Ti": -0.89, "N": -3.01}, "N-rich (where Ti vacancies cost nothing)": {"Ti": -3.11, "N": -0.8}}}, "values": {"migration barrier, eV": {"r²SCAN": 2.82, "PBEsol": 2.72, "RPBE": 2.45, "optB86b-vdW": 2.78, "HSE06": 2.63}, "vacancy's formation energy, eV": {"against pure N": {"r²SCAN": 3.01, "PBEsol": 2.77, "RPBE": 2.05, "optB86b-vdW": 2.93}, "Ti-rich (where N vacancies cost nothing)": {"r²SCAN": 0.0, "PBEsol": 0.0, "RPBE": 0.0, "optB86b-vdW": 0.0}, "N-rich (where Ti vacancies cost nothing)": {"r²SCAN": 2.22, "PBEsol": 2.54, "RPBE": 1.76, "optB86b-vdW": 2.52}}, "activation energy with equilibrium vacancies, eV": {"Ti-rich (where N vacancies cost nothing)": {"r²SCAN": 2.82, "PBEsol": 2.72, "RPBE": 2.45, "optB86b-vdW": 2.78}, "N-rich (where Ti vacancies cost nothing)": {"r²SCAN": 5.0, "PBEsol": 5.22, "RPBE": 4.19, "optB86b-vdW": 5.26}}, "binding energy of the lowest pair, eV": {"r²SCAN": 0.03, "PBEsol": 0.04, "RPBE": 0.03, "optB86b-vdW": 0.03}, "activation energy at a fixed concentration of vacancies, eV": {"r²SCAN": 2.79, "PBEsol": 2.68, "RPBE": 2.42, "optB86b-vdW": 2.75}, "r²SCAN binding energy of a pair 5.18 Å apart, eV": 0.03, "the path's highest hop that moves the guest": {"in which": "the guest moves 2.79 Å", "its top over the lowest pair, eV": {"r²SCAN": 1.42, "PBEsol": 1.45, "RPBE": 1.32, "optB86b-vdW": 1.51}}, "directions": "That barrier is for travel in all three dimensions.", "agreement": "r²SCAN, PBEsol, RPBE and optB86b-vdW put the migration barrier from 2.45 to 2.82 eV, a spread of 13% of r²SCAN's value."}, "rates": {"about": "Each is log₁₀ of a rate in s⁻¹, as ν exp(−E/kT) with that functional's energy. ν is 10 THz, the frequency in a sine-shaped well of the limiting hop's r²SCAN height, length and mass. That leaves out the entropy and the number of equivalent hops, which can add two or more decades, and an error of 0.1 eV is 0.75 decades at 400 °C.", "one pair's passages over the highest saddle": {"100 °C": {"r²SCAN": -25.0, "PBEsol": -23.8, "RPBE": -20.1, "optB86b-vdW": -24.5}, "400 °C": {"r²SCAN": -8.1, "PBEsol": -7.4, "RPBE": -5.4, "optB86b-vdW": -7.8}, "800 °C": {"r²SCAN": -0.2, "PBEsol": 0.2, "RPBE": 1.5, "optB86b-vdW": -0.0}}}, "the lowest form, in r²SCAN": {"form": "The guest is on a site of N, 0.0 Å from its centre. Empty site: N (5.2 Å from the guest).", "guest's nearest atoms' distances, Å": {"Ti": [2.25, 2.25, 2.25, 2.25, 2.26, 2.26]}, "guest's moment, μB": 0.0, "relaxation volume, Å³": 8.1, "atoms around the guest (x y z from it, Å)": "Ti 0.00 -2.25 0.00; Ti -2.25 0.00 0.00; Ti 2.25 0.00 0.00; Ti 0.00 2.25 0.00; Ti 0.01 0.01 -2.26; Ti 0.02 0.02 2.26; N -2.13 -2.13 0.00; N 0.00 -2.13 2.13; N -2.13 0.00 2.13; N -2.13 0.00 -2.13; N 0.00 -2.13 -2.13; N 2.14 -2.13 0.00; N -2.13 2.14 0.00; N 2.13 2.13 -0.01; N 2.14 0.00 -2.13; N 0.00 2.14 -2.13; N 2.13 0.01 2.14; N 0.01 2.13 2.14"}, "the highest saddle, in r²SCAN": {"on a hop in which": "an atom of N moves 3.01 Å", "that atom's nearest atoms' distances, Å": {"Ni": [1.86], "Ti": [1.87, 1.91, 2.02, 2.35], "N": [2.41]}, "guest's nearest atoms' distances, Å": {"N": [1.86], "Ti": [2.24, 2.25, 2.25, 2.3, 2.3, 2.31]}, "guest's Bader charge, e": -0.97, "guest's Bader volume, Å³": 13.3, "guest's moment, μB": 0.0, "relaxation volume, Å³": 13.7, "atoms around the guest (x y z from it, Å)": "N -1.12 1.31 0.70; Ti -0.05 -0.10 2.24; Ti 0.04 -0.11 -2.24; Ti 2.25 -0.10 -0.01; Ti -2.30 -0.18 0.02; Ti 0.04 -2.30 -0.02; Ti 0.23 2.29 -0.16; N -2.10 -0.07 -2.11; N 0.05 2.07 -2.15; N 2.13 -0.07 2.12; N 2.21 2.07 -0.02; N 2.16 -0.08 -2.14; N 0.01 -2.19 2.13; N -2.12 -2.22 0.00; N 0.02 -2.21 -2.14; N 2.15 -2.21 -0.01; N -2.20 -0.19 2.23"}, "path": {"about": "Energies here are r²SCAN's with the quicker settings, over form A, which is the lowest with the final ones. These hops can be repeated without end, and each round advances the guest by 1.5 Å along [1 -1 0] on average.", "forms": {"A": {"energy, eV": 0.0, "form": "The guest is on a site of N, 0.0 Å from its centre. Empty site: N (5.2 Å from the guest)."}, "B": {"energy, eV": 0.06, "form": "The guest is on a site of N, 0.1 Å from its centre. Empty site: N (2.9 Å from the guest)."}}, "hops": [{"from": "B", "to": "B", "in which": "an atom of N moves 3.01 Å", "top, eV": 2.86}, {"from": "B", "to": "B", "in which": "the guest moves 2.79 Å", "top, eV": 1.41}]}, "run_times": ["r²SCAN relaxation of the perfect supercell, in our DFT code (128 atoms): 56 s on 16 vCPUs (AMD EPYC).", "r²SCAN single points at the full cutoff, on the fine mesh with a search for lower electronic states, and on the coarse mesh, in our DFT code, 7 runs (127 to 128 atoms): 344 to 629 s each on 32 vCPUs (AMD EPYC).", "single points in PBEsol, RPBE, optB86b-vdW, in our DFT code, 4 runs (127 to 128 atoms): 116 to 805 s each on 8 vCPUs (AMD EPYC).", "relaxations of a reference crystal or molecule in each functional, in our DFT code, 8 runs (1 to 2 atoms): 6 to 18 s each on 8 vCPUs (AMD EPYC).", "a search for forms and paths with the learned potential PET-OMat-S 1.0, which only proposes structures (127 atoms): 639 s on 8 vCPUs (AMD EPYC).", "a stretch of the search for the lowest path, which is many r²SCAN relaxations and elastic bands, in our DFT code (127 atoms): 1,150 s on 16 vCPUs (AMD EPYC).", "single points in HSE06, in our DFT code (127 atoms): 49 s on one H200.", "a search for single sites' forms with the learned potential PET-OMat-S 1.0, which only proposes structures, 2 runs (127 to 128 atoms): 90 to 340 s each on 4 vCPUs (AMD EPYC).", "r²SCAN relaxations of one site, in our DFT code, 2 runs (127 to 128 atoms): 56 to 207 s each on 8 vCPUs (AMD EPYC)."]}